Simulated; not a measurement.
{"formula": "La6Sb5Te", "space_group": "C2/m", "property": "relaxed structure and formation energy", "method": {"name": "r²SCAN+rVV10", "program": "dft"}, "notes": ["A learned potential took the relaxation's first steps, and DFT finished it. No distortion of lower symmetry was looked for, except any that an order of spins or orbitals brings, so the crystal may be unstable against one.", "The values with spin–orbit coupling rest on a further run, with no atom moved. All the others leave it out.", "The hull is built from a list of measured and predicted phases of these elements, in the same method. Most of those were relaxed by a learned potential and then loosely by DFT, which in a few left the potential's cell as it was.", "The states at the Fermi level are averaged over about 0.1 eV.", "A label such as La1 counts that element's sites, in the structure's order.", "The formation energy is relative to double hcp La, rhombohedral Sb and trigonal Te.", "Our list of phases has no other structure of this formula, so none was compared."], "structure": {"cell": {"a": 7.986, "b": 13.818, "c": 7.986, "beta": 109.42}, "sites": [["La", "4i", 0.2462, 0, 0.7524], ["La", "8j", 0.2467, 0.1689, 0.2471], ["Sb", "2a", 0, 0, 0], ["Sb", "4g", 0, 0.3349, 0], ["Sb", "4h", 0, 0.167, 0.5], ["Te", "2d", 0, 0.5, 0.5]], "relaxed_in": "r²SCAN+rVV10", "before_relaxation": {"source": "a calculated one from the Alexandria database", "space_group": "C2/m", "cell": {"a": 8.004, "b": 13.854, "c": 8.002, "beta": 109.47}, "sites": [["La", "4i", 0.2466, 0, 0.7523], ["La", "8j", 0.2469, 0.1687, 0.2473], ["Sb", "2a", 0, 0, 0], ["Sb", "4g", 0, 0.3347, 0], ["Sb", "4h", 0, 0.167, 0.5], ["Te", "2d", 0, 0.5, 0.5]]}}, "values": {"formation_energy_eV_per_atom": -1.609, "energy_above_hull_meV_per_atom": 0, "cohesive_energy_eV_per_atom": 5.1, "band_gap_eV": 0.0, "states_at_fermi_level_per_eV_per_atom": 0.23, "unenhanced_sommerfeld_coefficient_mJ_per_K2_per_mol_of_atoms": 0.55, "density_g_per_cm3": 6.27, "volume_Å3_per_atom": 34.63, "magnetic_order": "none", "formation_energy_with_spin_orbit_eV_per_atom": -1.612, "band_gap_with_spin_orbit_eV": 0.0, "states_at_fermi_level_with_spin_orbit_per_eV_per_atom": 0.24, "dimensions_of_bonding": 3, "is_polar": false, "nearest_neighbours_Å": {"La–Sb": 3.22, "La–Te": 3.3}, "neighbours": {"La1": "5 Sb (1 at 3.22, 2 at 3.25 and 2 at 3.26 Å) and 1 Te at 3.30 Å", "La2": "5 Sb (1 at 3.23, 1 at 3.25 and 3 at 3.26 Å) and 1 Te at 3.30 Å", "Sb1": "6 La (2 at 3.22 and 4 at 3.26 Å) [octahedron]", "Sb2": "6 La (2 at 3.23, 2 at 3.25 and 2 at 3.26 Å) [octahedron]", "Sb3": "6 La (2 at 3.25 and 4 at 3.26 Å) [octahedron]", "Te": "6 La at 3.30 Å [TeLa₆ octahedron]"}, "lowest_mixture_of_other_formulas": [{"formula": "La5Sb4Te", "space_group": "Immm", "share_of_atoms": 0.833, "formation_energy_eV_per_atom": -1.618, "structure_is_from": "Alexandria"}, {"formula": "LaSb", "space_group": "Fm-3m", "share_of_atoms": 0.167, "formation_energy_eV_per_atom": -1.52, "structure_is_from": "the Materials Project"}], "energy_above_that_mixture_meV_per_atom": -7}, "notes_on_the_results": {"notes": ["The relaxed crystal is itself among the listed phases, one from Alexandria.", "No lower state came from starting with parallel spins."], "on_the_method": {"known_error": "On compounds with a large volume per atom in our tests, it missed measured formation enthalpies by 0.06 eV per atom and volumes by 1.7% on average. Its competing phases and elements may have used any of our builds. Put on one zero, their energies agreed within 0.13 meV per atom in nine of ten, but about one magnetic run in fifty ended in another state."}}, "run_times": {"relaxation_and_ground_state": ["The learned potential PET-MAD, first guess at the structure, which DFT may not use (12 atoms): 10 s on 4 vCPUs (AMD EPYC).", "r²SCAN+rVV10 single point (12 atoms, 3×3×3 k-mesh, spin-polarised): 26 s on 4 vCPUs (AMD EPYC).", "r²SCAN+rVV10 single point, 4 runs (12 atoms): from 9 s (84 k-points, light settings) to 17 s (240 k-points) on 16 vCPUs (AMD EPYC), summing to 51 s.", "r²SCAN+rVV10 relaxation (12 atoms, 96 k-points, 5 steps): 23 s on 16 vCPUs (AMD EPYC).", "r²SCAN+rVV10 single point with band energies (12 atoms, 5×5×5 k-mesh, bands at 193 k-points): 25 s on 16 vCPUs (AMD EPYC).", "r²SCAN+rVV10 single point with density of states (12 atoms, 60 k-points, 480-point k-mesh for the density of states): 20 s on 16 vCPUs (AMD EPYC).", "r²SCAN+rVV10+SOC single point with density of states (12 atoms, 60 k-points, 480-point k-mesh for the density of states): 1.8 min on 16 vCPUs (AMD EPYC).", "Together these used 62 vCPU-minutes."]}}